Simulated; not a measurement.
{"formula": "YRhGe2", "space_group": "R-3m", "property": "Bader charges", "method": {"name": "r²SCAN, with Bader's analysis of the density", "program": "our DFT code", "known_error": "In our tests on over 100 crystals, our DFT code's and VASP's mean charges of an element differed by 0.01 e in the median, and by about 0.3 e at most, in perchlorates, where our DFT code's match a calculation with all the electrons."}, "notes": ["A Bader charge is not an oxidation state: in a salt it's usually smaller, and in an alloy it also counts how the atoms share the space.", "Our own script averages the atoms' charges, and gives any maximum of the density on a bond between two like atoms of a non-metal or metalloid to those atoms.", "Electrons between the atoms, as in an electride, count as an atom's unless the density has a maximum there."], "caution": "The crystal's structure or ground state is in some doubt; see the notes after the results.", "structure": {"cell": {"a": 4.152, "c": 14.939}, "sites": [["Y", "3a", 0, 0, 0], ["Rh", "3b", 0, 0, 0.5], ["Ge", "6c", 0, 0, 0.2199]], "relaxed_in": "r²SCAN", "starting_structure": "a calculated one from the Alexandria database"}, "values": {"mean_charges_e": {"Y": 1.69, "Rh": -0.85, "Ge": -0.42}, "mean_basin_volumes_Å3": {"Y": 15.6, "Rh": 19.9, "Ge": 19.4}}, "ground_state": {"method": "r²SCAN", "program": "our DFT code", "energy_above_hull_meV_per_atom": 76, "magnetic_order": "none"}, "notes_on_the_results": {"notes": ["The remaining notes are on the crystal's structure and ground state.", "The crystal lies 76 meV per atom above another structure of this formula, one built by analogy with a form of YIrGe₂, in space group Immm."]}, "run_times": {"this_property": ["Our DFT code, r²SCAN single point with Bader charges (4 atoms, 3,125 k-points): 28 s on 4 vCPUs (Intel Xeon)."]}}